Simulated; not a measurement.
{"material": "amorphous SiO₂/largely crystalline HfO₂ with an oxide layer of 75% Sc and 25% Ga", "family": "dipole layers between amorphous silica and largely crystalline hafnia", "design": {"dopant": "Ga", "codopant": "Sc", "share": 75}, "added_cations_1e14_per_cm2": {"Ga": 1.81, "Sc": 5.44}, "method": "Learned potentials made this structure. NEP89 quenched the two films, and PET-MAD relaxed them, and then, with every mass set to 25 u, melted the middle of the stack at 5000 K, held it at 3200 K for 4.5 ps, cooled it to 1400 K in 9 ps and then to 100 K, and relaxed it. r²SCAN at 500 eV (PAW, Γ point, dipole correction) then relaxed it for up to 12 steps, towards 0.12 eV/Å. Atoms tagged 0 stayed where the potentials put them, and those tagged 2 moved as one body. The undoped stacks' and crystalline oxides' values were calculated beforehand in the DFT code, with the same PAW files. A threshold shift is the vacuum step of a blank, which is the same stack with a layer of HfO₂, less this stack's.", "check_against_measurements": "This method missed its check: for six elements, differences between mean shifts were 0.32 V off, where 0.25 was allowed and predicting no change gives 0.44. That supports a large change's direction, and not its size. The other quantities are unchecked. No measured shift was compared for Ga. Measured with Sc alone, in other stacks: −0.05 V for a whole film of its oxide, with fixed charge taken out (Adachi et al., ECS Transactions 11(4), 157, 2007).", "limits": "There is no silicon channel, gate metal or fixed charge, and the layer was put at the interface by hand. The potentials have no explicit long-range electrostatics. PET-MAD's energies favour large dipoles more than r²SCAN's do, so it probably exaggerates differences between layers. The slab's free faces can set its gap. The melt's height is fixed by an assumed volume for each oxide, which the added thickness mostly repeats.", "note": "This is one small glass. Its step scatters from glass to glass by 0.6 to 1.2 V, depending on the layer, so only the mean of many is a prediction. A state's shares are as the DFT code divides it among the atoms, and another division would give other shares.", "zero_of_the_shifts": "The blank only adds HfO₂ to HfO₂, which should shift nothing, yet its vacuum step lies 0.26 ± 0.05 V from that of the stack with no layer, for an unknown cause. So the zero of these shifts is unsure by about that much, and those from the blank were mostly more negative than the measured ones. This layer's mean shift is negative from the blank and positive from the stack with no layer, so the calculation doesn't show which way it moves a threshold.", "threshold_shift_of_all_cells_V": {"mean": -0.206, "standard_error": 0.065, "cells": 125, "mean_from_the_stack_with_no_layer": 0.062}, "r2SCAN": {"vacuum_step_hafnia_less_silica_eV": -1.372, "slab_gap_eV": 3.994, "highest_filled_state_shares": {"O": 0.94, "Si": 0.04, "Hf": 0.0, "Ga": 0.0, "Sc": 0.01}, "lowest_empty_state_shares": {"O": 0.43, "Si": 0.01, "Hf": 0.41, "Ga": 0.03, "Sc": 0.11}, "threshold_shift_V": -0.246, "largest_force_left_eV_per_angstrom": 0.038, "dopants": {"Ga": {"effective_coordination_number": 3.86, "oxygen_bond_angstrom": 1.855, "share_of_its_oxygens_on_Si": 0.75, "share_of_its_oxygens_on_Hf": 0.25}, "Sc": {"effective_coordination_number": 5.26, "oxygen_bond_angstrom": 2.115, "share_of_its_oxygens_on_Si": 0.42, "share_of_its_oxygens_on_Hf": 0.68}}, "Si_O_Si_bridges": 40, "oxygens_on_one_Si": 16, "O_O_bonds": 0}, "structure_from_the_learned_potentials": {"cell_angstrom": [10.5, 10.5, 29.0], "elements": "O O O O O O Si Si O Si Si O Si Si O O O Si O O O O O Si O Si O O O O O O Si O O Si Si Si O Si O O O O Si O O O Si O O Si Si Si O Si O O O Si O Si O O O Si O O O Si O O O Hf O Hf O O Hf O O O O O Hf Hf O O O O O O Hf O Hf O O O O Hf O O O O O O Hf Hf Hf Hf O O Hf O O O Hf Hf O O O Hf O O O Hf Hf Hf O Hf O O O Hf Hf O O Hf O O O O O Hf Ga O O O O O Sc Sc O Sc Sc O Sc O O Sc O O O Ga", "tags": "01001011010111000000111110000110010111011001010100001110001000111111111121122112221212221211211211112221111212112222212221212222212112111211211111111111111111111111", "positions_angstrom": [[6.141, 8.973, 7.557], [8.755, 2.936, 12.971], [9.391, 1.949, 9.316], [10.166, 5.298, 6.51], [7.474, 7.593, 13.167], [6.963, 2.756, 8.669], [8.298, 3.228, 9.446], [10.198, 10.27, 12.342], [1.742, 6.793, 5.738], [4.48, 8.912, 10.836], [8.683, 5.002, 7.117], [9.0, 0.318, 11.392], [5.05, 4.496, 14.037], [2.574, 0.757, 11.705], [5.403, 3.307, 6.711], [3.148, 7.397, 7.915], [1.824, 9.548, 8.24], [3.17, 6.574, 6.511], [3.683, 3.306, 8.689], [4.172, 9.455, 9.306], [5.876, 9.647, 11.336], [6.192, 3.586, 13.349], [5.636, 5.979, 13.998], [3.077, 3.404, 10.142], [0.848, 7.709, 10.17], [0.199, 6.823, 6.261], [8.494, 9.266, 6.833], [4.538, 7.1, 5.782], [6.724, 8.22, 5.261], [3.156, 1.871, 10.7], [3.569, 1.64, 15.556], [7.877, 6.436, 6.895], [0.592, 8.653, 8.827], [1.666, 4.056, 10.473], [10.077, 9.801, 9.31], [9.034, 0.417, 9.774], [0.536, 7.391, 11.744], [6.321, 0.082, 12.614], [7.638, 0.006, 9.071], [6.096, 6.947, 12.762], [4.736, 7.941, 12.685], [3.407, 5.007, 6.762], [8.854, 4.558, 8.69], [10.458, 5.88, 12.079], [5.357, 8.448, 6.2], [3.592, 4.288, 13.31], [4.016, 9.436, 6.542], [2.834, 1.439, 13.187], [8.147, 7.855, 6.051], [7.968, 3.675, 6.431], [6.979, 1.038, 6.724], [7.304, 10.127, 7.544], [3.665, 0.595, 14.314], [5.027, 5.863, 10.185], [4.409, 4.256, 15.553], [4.506, 4.257, 7.678], [0.11, 7.644, 7.663], [5.345, 5.358, 8.591], [7.543, 10.212, 13.55], [3.329, 9.028, 7.99], [9.567, 7.525, 5.283], [6.842, 2.643, 7.059], [7.687, 3.655, 10.887], [10.133, 8.6, 12.309], [3.286, 9.786, 11.649], [7.291, 2.929, 12.309], [4.039, 4.665, 10.791], [10.208, 9.017, 16.214], [6.186, 6.074, 11.339], [9.882, 2.848, 15.794], [1.991, 7.242, 12.541], [1.004, 0.426, 11.627], [10.437, 3.561, 23.737], [3.173, 5.878, 16.623], [10.346, 10.344, 20.065], [10.435, 10.251, 22.211], [5.186, 9.133, 21.924], [7.016, 5.525, 19.912], [5.304, 9.97, 19.377], [5.185, 6.411, 21.725], [5.186, 3.881, 21.915], [6.934, 3.562, 23.734], [1.21, 10.463, 17.751], [8.685, 9.136, 21.919], [4.342, 2.571, 17.386], [6.936, 5.0, 22.205], [10.438, 6.367, 23.677], [10.433, 1.118, 23.688], [0.172, 2.273, 19.5], [1.685, 9.131, 21.92], [7.8, 2.957, 19.197], [3.204, 5.231, 20.108], [1.685, 7.659, 23.308], [3.345, 7.057, 18.346], [1.699, 0.754, 19.551], [8.686, 3.886, 21.922], [7.122, 9.258, 16.092], [1.255, 5.77, 17.809], [8.717, 1.791, 15.821], [7.17, 7.502, 17.047], [5.193, 1.16, 21.727], [8.686, 6.413, 21.722], [3.433, 8.807, 23.739], [3.372, 10.148, 20.058], [8.358, 8.04, 18.562], [1.6, 5.301, 15.325], [2.33, 3.463, 14.828], [1.686, 2.412, 23.313], [8.915, 6.386, 19.604], [5.185, 7.66, 23.311], [10.275, 3.613, 17.201], [6.572, 1.538, 11.939], [10.438, 4.998, 22.205], [3.436, 6.364, 23.68], [1.69, 6.408, 21.722], [10.434, 8.808, 23.736], [3.436, 10.245, 22.21], [9.988, 9.311, 18.189], [6.935, 6.368, 23.68], [6.936, 8.809, 23.737], [8.687, 1.166, 21.728], [1.813, 6.647, 19.585], [1.688, 3.879, 21.918], [8.612, 6.986, 15.703], [3.437, 3.558, 23.736], [3.437, 4.997, 22.206], [8.685, 7.663, 23.307], [5.187, 2.414, 23.31], [3.438, 1.116, 23.68], [8.747, 1.382, 19.694], [1.682, 1.159, 21.73], [7.042, 0.051, 20.138], [5.833, 6.015, 17.308], [6.936, 10.251, 22.212], [6.911, 4.214, 17.994], [0.144, 7.764, 19.416], [3.421, 7.251, 15.334], [8.686, 2.413, 23.314], [5.725, 8.175, 18.802], [6.329, 2.727, 16.741], [6.94, 1.119, 23.688], [8.61, 0.306, 18.004], [2.596, 3.731, 16.999], [1.213, 3.74, 18.606], [9.901, 4.318, 13.087], [0.112, 5.15, 19.996], [5.002, 4.031, 18.594], [8.568, 5.535, 17.798], [5.107, 0.228, 13.762], [0.792, 2.106, 15.375], [2.123, 5.078, 12.084], [0.887, 10.456, 15.569], [2.721, 9.766, 14.588], [8.493, 8.758, 14.455], [7.206, 0.792, 16.567], [9.571, 4.273, 14.971], [5.026, 6.196, 19.362], [2.756, 2.291, 18.912], [4.305, 7.31, 10.323], [10.116, 5.699, 16.301], [1.131, 3.738, 13.18], [5.206, 0.68, 17.83], [10.193, 10.419, 13.937], [3.218, 8.067, 13.752]]}, "structure_after_r2SCAN": {"cell_angstrom": [10.5, 10.5, 29.0], "elements": "O O O O O O Si Si O Si Si O Si Si O O O Si O O O O O Si O Si O O O O O O Si O O Si Si Si O Si O O O O Si O O O Si O O Si Si Si O Si O O O Si O Si O O O Si O O O Si O O O Hf O Hf O O Hf O O O O O Hf Hf O O O O O O Hf O Hf O O O O Hf O O O O O O Hf Hf Hf Hf O O Hf O O O Hf Hf O O O Hf O O O Hf Hf Hf O Hf O O O Hf Hf O O Hf O O O O O Hf Ga O O O O O Sc Sc O Sc Sc O Sc O O Sc O O O Ga", "tags": "01001011010111000000111110000110010111011001010100001110001000111111111121122112221212221211211211112221111212112222212221212222212112111211211111111111111111111111", "positions_angstrom": [[6.141, 8.973, 7.557], [8.92, 2.764, 12.841], [9.391, 1.949, 9.316], [10.166, 5.298, 6.51], [7.585, 7.439, 13.115], [6.963, 2.756, 8.669], [8.306, 3.221, 9.437], [10.256, 10.189, 12.321], [1.742, 6.793, 5.738], [4.538, 8.873, 10.801], [8.683, 5.002, 7.117], [9.061, 0.266, 11.385], [5.188, 4.342, 13.975], [2.636, 0.692, 11.69], [5.403, 3.307, 6.711], [3.148, 7.397, 7.915], [1.824, 9.548, 8.24], [3.17, 6.574, 6.511], [3.683, 3.306, 8.689], [4.172, 9.455, 9.306], [5.967, 9.536, 11.282], [6.372, 3.443, 13.36], [5.726, 5.838, 13.916], [3.115, 3.374, 10.154], [0.889, 7.689, 10.148], [0.199, 6.823, 6.261], [8.494, 9.266, 6.833], [4.538, 7.1, 5.782], [6.724, 8.22, 5.261], [3.191, 1.837, 10.703], [3.731, 1.445, 15.522], [7.877, 6.436, 6.895], [0.592, 8.653, 8.827], [1.717, 4.04, 10.497], [10.077, 9.801, 9.31], [9.041, 0.412, 9.774], [0.597, 7.31, 11.713], [6.449, -0.05, 12.565], [7.638, 0.006, 9.071], [6.184, 6.848, 12.719], [4.842, 7.85, 12.688], [3.407, 5.007, 6.762], [8.854, 4.558, 8.69], [10.546, 5.794, 12.074], [5.357, 8.448, 6.2], [3.743, 4.099, 13.238], [4.016, 9.436, 6.542], [2.941, 1.325, 13.188], [8.147, 7.855, 6.051], [7.968, 3.675, 6.431], [6.979, 1.038, 6.724], [7.304, 10.127, 7.544], [3.8, 0.434, 14.262], [5.053, 5.84, 10.175], [4.566, 4.088, 15.486], [4.506, 4.257, 7.678], [0.11, 7.644, 7.663], [5.345, 5.358, 8.591], [7.669, 10.052, 13.493], [3.329, 9.028, 7.99], [9.567, 7.525, 5.283], [6.842, 2.643, 7.059], [7.706, 3.615, 10.885], [10.176, 8.511, 12.28], [3.375, 9.736, 11.65], [7.417, 2.799, 12.276], [4.084, 4.637, 10.784], [10.408, 8.78, 16.116], [6.25, 6.031, 11.271], [10.037, 2.65, 15.702], [2.057, 7.177, 12.517], [1.072, 0.339, 11.61], [10.677, 3.289, 23.619], [3.337, 5.663, 16.535], [10.579, 10.075, 19.954], [10.676, 9.979, 22.094], [5.426, 8.861, 21.806], [7.249, 5.26, 19.812], [5.528, 9.734, 19.279], [5.425, 6.139, 21.607], [5.426, 3.609, 21.797], [7.174, 3.29, 23.616], [1.413, 10.238, 17.641], [8.926, 8.864, 21.801], [4.535, 2.353, 17.323], [7.176, 4.728, 22.087], [10.678, 6.095, 23.559], [10.674, 0.846, 23.571], [0.38, 2.012, 19.382], [1.925, 8.859, 21.802], [7.983, 2.666, 19.069], [3.429, 4.976, 19.99], [1.925, 7.387, 23.191], [3.563, 6.825, 18.266], [1.92, 0.507, 19.436], [8.927, 3.614, 21.805], [7.293, 9.04, 16.015], [1.462, 5.547, 17.703], [8.878, 1.59, 15.736], [7.358, 7.283, 16.959], [5.434, 0.888, 21.61], [8.926, 6.141, 21.604], [3.673, 8.535, 23.621], [3.595, 9.906, 19.943], [8.567, 7.801, 18.467], [1.76, 5.091, 15.217], [2.493, 3.244, 14.745], [1.926, 2.14, 23.196], [9.135, 6.142, 19.491], [5.425, 7.388, 23.194], [10.454, 3.403, 17.105], [6.687, 1.415, 11.898], [10.678, 4.726, 22.088], [3.676, 6.092, 23.563], [1.93, 6.136, 21.605], [10.674, 8.536, 23.618], [3.676, 9.973, 22.093], [10.196, 9.058, 18.091], [7.175, 6.096, 23.562], [7.176, 8.537, 23.62], [8.927, 0.894, 21.61], [2.03, 6.397, 19.482], [1.928, 3.607, 21.801], [8.801, 6.784, 15.608], [3.677, 3.286, 23.618], [3.677, 4.725, 22.088], [8.925, 7.391, 23.189], [5.427, 2.142, 23.192], [3.678, 0.844, 23.562], [8.964, 1.121, 19.579], [1.922, 0.887, 21.613], [7.28, -0.22, 20.025], [6.045, 5.778, 17.218], [7.176, 9.979, 22.095], [7.128, 3.969, 17.886], [0.361, 7.504, 19.303], [3.525, 7.08, 15.288], [8.926, 2.141, 23.196], [5.94, 7.939, 18.709], [6.501, 2.519, 16.628], [7.18, 0.847, 23.57], [8.837, 0.058, 17.886], [2.773, 3.511, 16.906], [1.404, 3.497, 18.507], [10.046, 4.156, 13.007], [0.337, 4.893, 19.885], [5.227, 3.801, 18.515], [8.78, 5.299, 17.698], [5.239, 0.096, 13.707], [0.947, 1.92, 15.283], [2.234, 5.017, 12.124], [1.039, 10.273, 15.515], [2.852, 9.613, 14.527], [8.64, 8.575, 14.379], [7.377, 0.577, 16.494], [9.705, 4.072, 14.887], [5.246, 5.935, 19.266], [2.96, 2.062, 18.82], [4.328, 7.283, 10.318], [10.311, 5.497, 16.197], [1.266, 3.582, 13.115], [5.446, 0.46, 17.74], [10.304, 10.299, 13.914], [3.326, 7.928, 13.727]]}, "run_times": ["melt and quench of 2 cells with the learned potential PET-MAD, 64 runs (164 atoms): 4,152 to 5,146 s each on 4 vCPUs (AMD EPYC).", "r²SCAN relaxation, 127 runs (164 atoms): 97 to 1,127 s each on 16 vCPUs (AMD EPYC, Intel Xeon).", "HSE06 single point, 4 runs (164 atoms): 407 to 981 s each on 16 vCPUs (AMD EPYC, Intel Xeon)."]}